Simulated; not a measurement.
{"pair": "P–Br", "atomic_numbers": [15, 35], "series": ["Short-range repulsion between P and another atom", "Short-range repulsion between Br and another atom"], "about": "The energy of two neutral atoms as they're pushed together, over that of the separate atoms in the same method. It sets how an ion scatters and slows in plasma etching, sputtering and implantation. Each value is that of the lowest electronic state found with the nuclei at rest. A real collision can be too fast to stay in that state, and can eject electrons, and in a solid the neighbours change the last few eV.", "method": "All-electron calculations in PySCF, spin-unrestricted, with scalar relativity (spin-free X2C), Gaussian nuclei, density fitting and no spin–orbit coupling. The basis is Dyall's uncontracted all-electron triple-zeta one, to which we added even-tempered diffuse functions, and d and f functions in its gaps. It has no counterpoise correction. Of the functionals, r²SCAN is the main one, and only ωB97M-V has a term for dispersion.", "search": "At each distance r²SCAN searched the spins and the numbers of filled σ, π, δ and φ orbitals, in the like double-zeta basis, with real orbitals and the symmetry C2v. It moved one electron at a time, tried the neighbouring distances' configurations and orbitals, and tried opposite spins on the two atoms. The other methods ranked up to twelve of its configurations within 2 eV of its lowest, in that basis. Its own lowest few and each of theirs were then run in the triple-zeta basis, where each method gives its lowest. They all start from r²SCAN's orbitals, so they can miss a state that it puts higher or lacks, as where Hartree–Fock would part the two spins further, or slide into another of the same symmetry. No solution's stability was tested, so one may be a saddle point, and too high. For each free atom, up to eight within 2 eV were run in every method. A d-block atom was also run from every high-spin filling of its s and d orbitals, and of their hybrids. Under about 100 eV, Hartree–Fock then made a like search of its own for the pair, and gives the lower of its two results. MP2 and CCSD(T) weren't run on that search's states.", "correlated_methods": "CCSD(T) is unrestricted MP2 in the triple-zeta basis, plus the difference between CCSD(T) and MP2 in the double-zeta one, without its highest empty orbitals. For the pair it's the lowest over the configurations that are lowest in r²SCAN, ωB97M-V or MP2. A run with an amplitude over 0.6 has broken down, and isn't counted, for the pair or for an atom. CCSD(T) also needs the same Hartree–Fock determinant in both bases. So under 100 eV it isn't given where a jump in the difference between their MP2 correlation energies suggests otherwise, as at about 0.2% of points. MP2 and CCSD(T) correlate the outer 22 of the 50 electrons, and are given only at distances where a gap still lies between those and the rest. In MP2 tests of four heavy pairs that freeze shallow shells, that raised the repulsion by up to 4% at 20 to 110 eV, and by up to 16% at a few eV.", "formulas": "ZBL, Kr–C and Molière aren't calculations of this pair. They're the general screened Coulomb formulas that simulators of sputtering and implantation use, with the last two on Firsov's screening length, as in SDTrimSP's manual (Mutzke et al., report IPP 2019-02).", "numerical_checks": "A sample of 89 pairs was searched again, about twice as widely. Atoms with open d shells are the hardest to search, and there is one such atom in 39 of those pairs, and two in 14. Of the sample's 1845 distances, the second search was over 0.05 eV lower at 5 (at worst by 0.08 eV, for Mg–La at 2.2 Å, or 4% of its energy of 2.11 eV), and the first at 4 (at worst by 0.12 eV, for Br–Zr at 2 Å, or 7.1% of its energy of -1.67 eV). At 24 test geometries of 12 pairs, a much finer grid, exact integrals on the same density, and dropping fewer nearly dependent functions each moved r²SCAN's repulsion by at most 0.004 eV, and at most 0.7%.", "lab_check": "This sort of pair hasn't been checked against measurements, which we have only for pairs of noble gases. Pairs of noble gases missed our check against 26 curves of 14 pairs, which were fitted to the scattering of fast beams between 1954 and 1974, and mostly come from one review (Leonas, Sov. Phys. Usp. 15, 266 (1973)). At the middles of those curves, from 0.4 to 78 eV, r²SCAN's closest approach is off by a mean 5.4% (the mark was 5%, the signed mean is +3.7% and the worst 13%), CCSD(T)'s by 5.4% and the ZBL formula's by 9.7%. In its changes between pairs, of a mean 0.61 Å, r²SCAN is off by 21% (the mark was a third), with the right sign in 219 of the 222 over 0.1 Å.", "free_atoms_in_r²SCAN": {"P": {"spin": 3, "highest_filled_level_eV": -6.68}, "Br": {"spin": 1, "highest_filled_level_eV": -7.75}}, "energies_eV": [{"distance_Å": 0.2, "r²SCAN": 9873.0, "LDA": 9853.7, "PBE0": 9869.3, "ωB97M-V": 9873.6, "Hartree–Fock": 9885.2, "ZBL": 9637.0, "Kr–C": 9654.7, "Molière": 9356.9}, {"distance_Å": 0.25, "r²SCAN": 6111.9, "LDA": 6096.0, "PBE0": 6109.4, "ωB97M-V": 6113.5, "Hartree–Fock": 6124.1, "ZBL": 5971.3, "Kr–C": 6048.5, "Molière": 5975.2}, {"distance_Å": 0.3, "r²SCAN": 3964.5, "LDA": 3951.8, "PBE0": 3962.5, "ωB97M-V": 3966.0, "Hartree–Fock": 3972.7, "ZBL": 3914.2, "Kr–C": 4009.1, "Molière": 4073.5}, {"distance_Å": 0.35, "r²SCAN": 2701.3, "LDA": 2690.6, "PBE0": 2699.5, "ωB97M-V": 2702.6, "Hartree–Fock": 2708.0, "ZBL": 2674.9, "Kr–C": 2765.2, "Molière": 2907.3}, {"distance_Å": 0.4, "r²SCAN": 1926.9, "LDA": 1917.3, "PBE0": 1925.4, "ωB97M-V": 1928.1, "Hartree–Fock": 1933.4, "ZBL": 1888.6, "Kr–C": 1965.5, "Molière": 2144.4}, {"distance_Å": 0.45, "r²SCAN": 1425.5, "LDA": 1416.7, "PBE0": 1424.4, "ωB97M-V": 1426.7, "Hartree–Fock": 1433.1, "MP2": 1431.7, "CCSD(T)": 1432.1, "ZBL": 1368.9, "Kr–C": 1431.0, "Molière": 1620.2}, {"distance_Å": 0.5, "r²SCAN": 1068.3, "LDA": 1060.5, "PBE0": 1067.6, "ωB97M-V": 1069.5, "Hartree–Fock": 1076.4, "MP2": 1074.3, "CCSD(T)": 1074.8, "ZBL": 1013.9, "Kr–C": 1062.7, "Molière": 1246.4}, {"distance_Å": 0.6, "r²SCAN": 598.1, "LDA": 592.8, "PBE0": 597.8, "ωB97M-V": 598.7, "Hartree–Fock": 602.4, "MP2": 600.8, "CCSD(T)": 601.0, "ZBL": 585.4, "Kr–C": 614.8, "Molière": 766.2}, {"distance_Å": 0.7, "r²SCAN": 353.9, "LDA": 349.9, "PBE0": 353.8, "ωB97M-V": 354.5, "Hartree–Fock": 357.6, "MP2": 355.3, "CCSD(T)": 355.6, "ZBL": 356.1, "Kr–C": 374.0, "Molière": 487.7}, {"distance_Å": 0.8, "r²SCAN": 224.0, "LDA": 220.7, "PBE0": 224.0, "ωB97M-V": 224.5, "Hartree–Fock": 227.6, "MP2": 224.9, "CCSD(T)": 225.2, "ZBL": 225.0, "Kr–C": 236.5, "Molière": 317.7}, {"distance_Å": 0.9, "r²SCAN": 148.2, "LDA": 145.4, "PBE0": 148.2, "ωB97M-V": 148.7, "Hartree–Fock": 151.7, "MP2": 148.9, "CCSD(T)": 149.3, "ZBL": 146.5, "Kr–C": 154.0, "Molière": 210.5}, {"distance_Å": 1.0, "r²SCAN": 99.53, "LDA": 97.08, "PBE0": 99.53, "ωB97M-V": 99.91, "Hartree–Fock": 102.9, "MP2": 100.1, "CCSD(T)": 100.6, "ZBL": 97.74, "Kr–C": 102.7, "Molière": 141.3}, {"distance_Å": 1.1, "r²SCAN": 66.08, "LDA": 63.89, "PBE0": 66.04, "ωB97M-V": 66.36, "Hartree–Fock": 69.27, "MP2": 66.53, "CCSD(T)": 66.97, "ZBL": 66.52, "Kr–C": 69.69, "Molière": 95.8}, {"distance_Å": 1.2, "r²SCAN": 42.68, "LDA": 40.74, "PBE0": 42.63, "ωB97M-V": 42.89, "Hartree–Fock": 45.57, "MP2": 43.01, "CCSD(T)": 43.43, "ZBL": 46.08, "Kr–C": 47.97, "Molière": 65.51}, {"distance_Å": 1.3, "r²SCAN": 26.54, "LDA": 24.88, "PBE0": 26.51, "ωB97M-V": 26.72, "Hartree–Fock": 29.16, "MP2": 26.82, "CCSD(T)": 27.21, "ZBL": 32.42, "Kr–C": 33.4, "Molière": 45.11}, {"distance_Å": 1.4, "r²SCAN": 15.66, "LDA": 14.23, "PBE0": 15.65, "ωB97M-V": 15.83, "Hartree–Fock": 18.05, "MP2": 15.92, "CCSD(T)": 16.27, "ZBL": 23.15, "Kr–C": 23.46, "Molière": 31.25}, {"distance_Å": 1.5, "r²SCAN": 8.448, "LDA": 7.206, "PBE0": 8.457, "ωB97M-V": 8.614, "Hartree–Fock": 10.65, "MP2": 8.709, "CCSD(T)": 9.029, "ZBL": 16.75, "Kr–C": 16.6, "Molière": 21.76}, {"distance_Å": 1.6, "r²SCAN": 3.755, "LDA": 2.655, "PBE0": 3.779, "ωB97M-V": 3.921, "Hartree–Fock": 5.81, "MP2": 4.027, "CCSD(T)": 4.308, "ZBL": 12.26, "Kr–C": 11.82, "Molière": 15.22}, {"distance_Å": 1.8, "r²SCAN": -1.096, "LDA": -2.013, "PBE0": -1.054, "ωB97M-V": -0.928, "Hartree–Fock": 0.745, "MP2": -0.788, "CCSD(T)": -0.575, "ZBL": 6.799, "Kr–C": 6.075, "Molière": 7.527}, {"distance_Å": 2.0, "r²SCAN": -2.791, "LDA": -3.61, "PBE0": -2.737, "ωB97M-V": -2.617, "Hartree–Fock": -1.087, "MP2": -2.443, "CCSD(T)": -2.297, "ZBL": 3.917, "Kr–C": 3.169, "Molière": 3.77}], "closest_approach": {"about": "The turning point of a head-on collision with that energy in the centre-of-mass frame, by interpolating each method's energies.", "values": [{"energy_eV": 1, "distance_Å": {"r²SCAN": 1.689, "LDA": 1.651, "PBE0": 1.69, "ωB97M-V": 1.695, "Hartree–Fock": 1.783, "MP2": 1.7, "CCSD(T)": 1.711, "ZBL": 2.548, "Kr–C": 2.363, "Molière": 2.392}, "formulas'_errors_in_%_of_r²SCAN's_distance": {"ZBL": 50.9, "Kr–C": 39.9, "Molière": 41.6}, "of_the_methods_but_Hartree–Fock": {"spread_in_%_of_r²SCAN's_distance": 3.5, "against_ZBL": "all stop the atoms closer together"}}, {"energy_eV": 3, "distance_Å": {"r²SCAN": 1.621, "LDA": 1.59, "PBE0": 1.622, "ωB97M-V": 1.626, "Hartree–Fock": 1.687, "MP2": 1.629, "CCSD(T)": 1.638, "ZBL": 2.101, "Kr–C": 2.017, "Molière": 2.067}, "formulas'_errors_in_%_of_r²SCAN's_distance": {"ZBL": 29.6, "Kr–C": 24.4, "Molière": 27.5}, "of_the_methods_but_Hartree–Fock": {"spread_in_%_of_r²SCAN's_distance": 2.9, "against_ZBL": "all stop the atoms closer together"}}, {"energy_eV": 10, "distance_Å": {"r²SCAN": 1.475, "LDA": 1.455, "PBE0": 1.475, "ωB97M-V": 1.477, "Hartree–Fock": 1.511, "MP2": 1.479, "CCSD(T)": 1.484, "ZBL": 1.668, "Kr–C": 1.65, "Molière": 1.719}, "formulas'_errors_in_%_of_r²SCAN's_distance": {"ZBL": 13.1, "Kr–C": 11.9, "Molière": 16.6}, "of_the_methods_but_Hartree–Fock": {"spread_in_%_of_r²SCAN's_distance": 2.0, "against_ZBL": "all stop the atoms closer together"}}, {"energy_eV": 30, "distance_Å": {"r²SCAN": 1.275, "LDA": 1.263, "PBE0": 1.275, "ωB97M-V": 1.276, "Hartree–Fock": 1.294, "MP2": 1.277, "CCSD(T)": 1.28, "ZBL": 1.323, "Kr–C": 1.33, "Molière": 1.411}, "formulas'_errors_in_%_of_r²SCAN's_distance": {"ZBL": 3.7, "Kr–C": 4.3, "Molière": 10.7}, "of_the_methods_but_Hartree–Fock": {"spread_in_%_of_r²SCAN's_distance": 1.3, "against_ZBL": "all stop the atoms closer together"}}, {"energy_eV": 100, "distance_Å": {"r²SCAN": 0.999, "LDA": 0.993, "PBE0": 0.999, "ωB97M-V": 1.0, "Hartree–Fock": 1.007, "MP2": 1.0, "CCSD(T)": 1.001, "ZBL": 0.994, "Kr–C": 1.007, "Molière": 1.089}, "formulas'_errors_in_%_of_r²SCAN's_distance": {"ZBL": -0.5, "Kr–C": 0.8, "Molière": 9.0}, "of_the_methods_but_Hartree–Fock": {"spread_in_%_of_r²SCAN's_distance": 0.9, "against_ZBL": "they disagree on the sign"}}, {"energy_eV": 300, "distance_Å": {"r²SCAN": 0.735, "LDA": 0.732, "PBE0": 0.735, "ωB97M-V": 0.735, "Hartree–Fock": 0.737, "MP2": 0.736, "CCSD(T)": 0.736, "ZBL": 0.736, "Kr–C": 0.747, "Molière": 0.814}, "formulas'_errors_in_%_of_r²SCAN's_distance": {"ZBL": 0.2, "Kr–C": 1.7, "Molière": 10.8}, "of_the_methods_but_Hartree–Fock": {"spread_in_%_of_r²SCAN's_distance": 0.5, "against_ZBL": "all stop the atoms closer together"}}, {"energy_eV": 1000, "distance_Å": {"r²SCAN": 0.511, "LDA": 0.51, "PBE0": 0.511, "ωB97M-V": 0.511, "Hartree–Fock": 0.513, "MP2": 0.512, "CCSD(T)": 0.512, "ZBL": 0.502, "Kr–C": 0.511, "Molière": 0.544}, "formulas'_errors_in_%_of_r²SCAN's_distance": {"ZBL": -1.7, "Kr–C": -0.1, "Molière": 6.4}, "of_the_methods_but_Hartree–Fock": {"spread_in_%_of_r²SCAN's_distance": 0.5, "against_ZBL": "all stop the atoms farther apart"}}, {"energy_eV": 3000, "distance_Å": {"r²SCAN": 0.3357, "LDA": 0.3352, "PBE0": 0.3356, "ωB97M-V": 0.3357, "Hartree–Fock": 0.336, "ZBL": 0.3344, "Kr–C": 0.3386, "Molière": 0.3451}, "formulas'_errors_in_%_of_r²SCAN's_distance": {"ZBL": -0.4, "Kr–C": 0.9, "Molière": 2.8}, "of_the_methods_but_Hartree–Fock": {"spread_in_%_of_r²SCAN's_distance": 0.2, "against_ZBL": "all stop the atoms farther apart"}}]}, "momentum_transfer_cross_section": {"about": "The classical scattering integral of 1 − cos θ over the impact area, at that energy in the centre-of-mass frame, by our own quadrature. A calculated curve counts only where it's positive, so the pair's attraction is left out. The nuclear stopping is the energy that the moving atom loses to one at rest, integrated over the impact area, and so is that area times half its loss in a head-on collision. It's for the elements' mean masses, and leaves out electronic stopping.", "values": [{"energy_eV": 100, "area_Å²": {"r²SCAN": 3.75, "LDA": 3.7, "PBE0": 3.75, "ωB97M-V": 3.76, "Hartree–Fock": 3.82, "MP2": 3.76, "CCSD(T)": 3.77, "ZBL": 3.71, "Kr–C": 3.8, "Molière": 4.39}, "formulas'_errors_in_%_of_r²SCAN's_area": {"ZBL": -1.1, "Kr–C": 1.4, "Molière": 17.1}, "nuclear_stopping": {"P on Br": {"energy_in_the_laboratory_eV": 139, "eV_Å²": {"r²SCAN": 210.0, "ZBL": 207.0}}, "Br on P": {"energy_in_the_laboratory_eV": 358, "eV_Å²": {"r²SCAN": 541.0, "ZBL": 535.0}}}}, {"energy_eV": 300, "area_Å²": {"r²SCAN": 2.14, "LDA": 2.12, "PBE0": 2.14, "ωB97M-V": 2.14, "Hartree–Fock": 2.16, "MP2": 2.15, "CCSD(T)": 2.15, "ZBL": 2.11, "Kr–C": 2.17, "Molière": 2.57}, "formulas'_errors_in_%_of_r²SCAN's_area": {"ZBL": -1.6, "Kr–C": 1.3, "Molière": 20.1}, "nuclear_stopping": {"P on Br": {"energy_in_the_laboratory_eV": 416, "eV_Å²": {"r²SCAN": 359.0, "ZBL": 353.0}}, "Br on P": {"energy_in_the_laboratory_eV": 1074, "eV_Å²": {"r²SCAN": 926.0, "ZBL": 911.0}}}}, {"energy_eV": 1000, "area_Å²": {"r²SCAN": 1.05, "LDA": 1.04, "PBE0": 1.05, "ωB97M-V": 1.05, "Hartree–Fock": 1.05, "MP2": 1.05, "CCSD(T)": 1.05, "ZBL": 1.03, "Kr–C": 1.06, "Molière": 1.24}, "formulas'_errors_in_%_of_r²SCAN's_area": {"ZBL": -2.0, "Kr–C": 1.2, "Molière": 18.1}, "nuclear_stopping": {"P on Br": {"energy_in_the_laboratory_eV": 1388, "eV_Å²": {"r²SCAN": 586.0, "ZBL": 574.0}}, "Br on P": {"energy_in_the_laboratory_eV": 3580, "eV_Å²": {"r²SCAN": 1510.0, "ZBL": 1480.0}}}}, {"energy_eV": 3000, "area_Å²": {"r²SCAN": 0.491, "LDA": 0.489, "PBE0": 0.49, "ωB97M-V": 0.491, "Hartree–Fock": 0.492, "ZBL": 0.481, "Kr–C": 0.495, "Molière": 0.54}, "formulas'_errors_in_%_of_r²SCAN's_area": {"ZBL": -2.0, "Kr–C": 1.0, "Molière": 10.1}, "nuclear_stopping": {"P on Br": {"energy_in_the_laboratory_eV": 4163, "eV_Å²": {"r²SCAN": 822.0, "ZBL": 805.0}}, "Br on P": {"energy_in_the_laboratory_eV": 10739, "eV_Å²": {"r²SCAN": 2120.0, "ZBL": 2080.0}}}}]}, "electronic_states": {"about": "In r²SCAN. The screening is the energy as a share of the bare nuclei's repulsion. The spin is the excess of electrons with one spin over those with the other, or 2S. Where S² is well over S(S + 1), the determinant mixes several spin states, and its spin needn't be the true ground state's. Other methods' spins are given where their lowest configuration's differs. A dipole is positive if the second atom's end is. The next configuration's energy is over the lowest's, and is given only where one that was run lies within 1 eV. It has to differ in its numbers of σ, π, δ or φ electrons, or of doubly filled orbitals.", "values": [{"distance_Å": 0.2, "screening": 0.261, "electrons": "22 σ, 20 π, 8 δ", "spin": 0, "S²": 0.0, "highest_filled_level_eV": -4.62, "dipole_D": 1.95, "starts_tried": 13}, {"distance_Å": 0.25, "screening": 0.202, "electrons": "21 σ, 23 π, 6 δ", "spin": 4, "S²": 6.0, "highest_filled_level_eV": -4.11, "dipole_D": -1.63, "next_configuration_eV": 0.52, "starts_tried": 17}, {"distance_Å": 0.3, "screening": 0.157, "electrons": "21 σ, 23 π, 6 δ", "spin": 4, "S²": 6.01, "highest_filled_level_eV": -3.76, "dipole_D": -2.43, "spin_in_other_methods": {"ωB97M-V": 2}, "next_configuration_eV": 0.1, "starts_tried": 23}, {"distance_Å": 0.35, "screening": 0.125, "electrons": "22 σ, 22 π, 6 δ", "spin": 4, "S²": 6.01, "highest_filled_level_eV": -4.32, "dipole_D": -0.39, "starts_tried": 18}, {"distance_Å": 0.4, "screening": 0.102, "electrons": "22 σ, 22 π, 6 δ", "spin": 4, "S²": 6.01, "highest_filled_level_eV": -4.12, "dipole_D": -0.28, "starts_tried": 18}, {"distance_Å": 0.45, "screening": 0.0849, "electrons": "22 σ, 22 π, 6 δ", "spin": 4, "S²": 6.01, "highest_filled_level_eV": -3.9, "dipole_D": -0.24, "starts_tried": 19}, {"distance_Å": 0.5, "screening": 0.0707, "electrons": "22 σ, 22 π, 6 δ", "spin": 4, "S²": 6.0, "highest_filled_level_eV": -3.27, "dipole_D": -0.45, "starts_tried": 19}, {"distance_Å": 0.6, "screening": 0.0475, "electrons": "23 σ, 22 π, 5 δ", "spin": 4, "S²": 6.0, "highest_filled_level_eV": -3.27, "dipole_D": 0.92, "spin_in_other_methods": {"LDA": 2, "PBE0": 2, "ωB97M-V": 2, "MP2": 2, "CCSD(T)": 2}, "next_configuration_eV": 0.04, "starts_tried": 27}, {"distance_Å": 0.7, "screening": 0.0328, "electrons": "24 σ, 21 π, 5 δ", "spin": 2, "S²": 2.04, "highest_filled_level_eV": -3.1, "dipole_D": 2.47, "next_configuration_eV": 0.2, "starts_tried": 21}, {"distance_Å": 0.8, "screening": 0.0237, "electrons": "24 σ, 22 π, 4 δ", "spin": 2, "S²": 2.01, "highest_filled_level_eV": -3.3, "dipole_D": 2.75, "next_configuration_eV": 0.6, "starts_tried": 17}, {"distance_Å": 0.9, "screening": 0.0176, "electrons": "24 σ, 22 π, 4 δ", "spin": 2, "S²": 2.01, "highest_filled_level_eV": -3.29, "dipole_D": 2.72, "starts_tried": 15}, {"distance_Å": 1.0, "screening": 0.0132, "electrons": "24 σ, 22 π, 4 δ", "spin": 2, "S²": 2.01, "highest_filled_level_eV": -3.3, "dipole_D": 2.55, "starts_tried": 15}, {"distance_Å": 1.1, "screening": 0.00962, "electrons": "24 σ, 22 π, 4 δ", "spin": 2, "S²": 2.01, "highest_filled_level_eV": -3.37, "dipole_D": 2.4, "starts_tried": 14}, {"distance_Å": 1.2, "screening": 0.00677, "electrons": "24 σ, 22 π, 4 δ", "spin": 2, "S²": 2.01, "highest_filled_level_eV": -3.51, "dipole_D": 2.31, "starts_tried": 10}, {"distance_Å": 1.3, "screening": 0.00456, "electrons": "24 σ, 22 π, 4 δ", "spin": 2, "S²": 2.01, "highest_filled_level_eV": -3.71, "dipole_D": 2.26, "starts_tried": 10}, {"distance_Å": 1.4, "screening": 0.0029, "electrons": "24 σ, 22 π, 4 δ", "spin": 2, "S²": 2.01, "highest_filled_level_eV": -3.95, "dipole_D": 2.18, "starts_tried": 10}, {"distance_Å": 1.5, "screening": 0.00168, "electrons": "24 σ, 22 π, 4 δ", "spin": 2, "S²": 2.01, "highest_filled_level_eV": -4.22, "dipole_D": 2.06, "starts_tried": 8}, {"distance_Å": 1.6, "screening": 0.000795, "electrons": "24 σ, 22 π, 4 δ", "spin": 2, "S²": 2.01, "highest_filled_level_eV": -4.5, "dipole_D": 1.88, "starts_tried": 8}, {"distance_Å": 1.8, "screening": -0.000261, "electrons": "24 σ, 22 π, 4 δ", "spin": 2, "S²": 2.01, "highest_filled_level_eV": -5.05, "dipole_D": 1.31, "starts_tried": 8}, {"distance_Å": 2.0, "screening": -0.000738, "electrons": "24 σ, 22 π, 4 δ", "spin": 2, "S²": 2.01, "highest_filled_level_eV": -5.58, "dipole_D": 0.54, "starts_tried": 8}]}, "convergence_with_the_basis": [{"distance_Å": 0.35, "r²SCAN_eV": {"double_zeta": 2727.2, "triple_zeta": 2701.3, "quadruple_zeta": 2699.0}, "triple_over_quadruple_in_%": 0.1}, {"distance_Å": 0.7, "r²SCAN_eV": {"double_zeta": 356.4, "triple_zeta": 353.9, "quadruple_zeta": 353.5}, "triple_over_quadruple_in_%": 0.1}, {"distance_Å": 1.3, "r²SCAN_eV": {"double_zeta": 26.8, "triple_zeta": 26.54, "quadruple_zeta": 26.5}, "triple_over_quadruple_in_%": 0.2}, {"distance_Å": 1.6, "r²SCAN_eV": {"double_zeta": 3.891, "triple_zeta": 3.755, "quadruple_zeta": 3.738}, "triple_over_quadruple_in_%": 0.5}], "against_VASP": {"about": "How close VASP's PAW files can come. These are other runs than those above: r²SCAN without spin and with Fermi smearing of 0.3 eV, for the pair and its atoms, so that both codes treat spin and occupations alike. The values are free energies. VASP had its PBE-made files, a cubic box of 11 Å and the stated cutoff. Its error is against PySCF with all electrons, and includes those of its frozen cores, its overlapping spheres, its cutoff and its box, and that of PySCF's basis. The box's reached 3.5% in tests with Cs, at 3 eV. VASP's error is given as a percentage only where the all-electron repulsion is over 3 eV. A null is a run that didn't converge or finish, as VASP's may not where its spheres overlap far.", "values": [{"distance_Å": 0.8, "all_electrons_eV": 223.2, "VASP_eV": {"P and Br at 400 eV": 221.6, "P_h and Br_GW at 900 eV": 203.8}, "error_in_%": {"P and Br at 400 eV": -0.7, "P_h and Br_GW at 900 eV": -8.7}}, {"distance_Å": 0.9, "all_electrons_eV": 147.5, "VASP_eV": {"P and Br at 400 eV": 158.9, "P_h and Br_GW at 900 eV": 146.1}, "error_in_%": {"P and Br at 400 eV": 7.8, "P_h and Br_GW at 900 eV": -0.9}}, {"distance_Å": 1.0, "all_electrons_eV": 98.8, "VASP_eV": {"P and Br at 400 eV": 109.2, "P_h and Br_GW at 900 eV": 101.2}, "error_in_%": {"P and Br at 400 eV": 10.5, "P_h and Br_GW at 900 eV": 2.4}}, {"distance_Å": 1.1, "all_electrons_eV": 65.33, "VASP_eV": {"P and Br at 400 eV": 71.44, "P_h and Br_GW at 900 eV": 67.09}, "error_in_%": {"P and Br at 400 eV": 9.3, "P_h and Br_GW at 900 eV": 2.7}}, {"distance_Å": 1.2, "all_electrons_eV": 41.91, "VASP_eV": {"P and Br at 400 eV": 44.58, "P_h and Br_GW at 900 eV": 42.6}, "error_in_%": {"P and Br at 400 eV": 6.4, "P_h and Br_GW at 900 eV": 1.6}}, {"distance_Å": 1.3, "all_electrons_eV": 25.78, "VASP_eV": {"P and Br at 400 eV": 26.59, "P_h and Br_GW at 900 eV": 25.9}, "error_in_%": {"P and Br at 400 eV": 3.1, "P_h and Br_GW at 900 eV": 0.5}}, {"distance_Å": 1.4, "all_electrons_eV": 14.9, "VASP_eV": {"P and Br at 400 eV": 14.96, "P_h and Br_GW at 900 eV": 14.85}, "error_in_%": {"P and Br at 400 eV": 0.4, "P_h and Br_GW at 900 eV": -0.3}}, {"distance_Å": 1.5, "all_electrons_eV": 7.701, "VASP_eV": {"P and Br at 400 eV": 7.562, "P_h and Br_GW at 900 eV": 7.636}, "error_in_%": {"P and Br at 400 eV": -1.8, "P_h and Br_GW at 900 eV": -0.9}}, {"distance_Å": 1.6, "all_electrons_eV": 3.027, "VASP_eV": {"P and Br at 400 eV": 2.885, "P_h and Br_GW at 900 eV": 2.97}, "error_in_%": {"P and Br at 400 eV": -4.7, "P_h and Br_GW at 900 eV": -1.9}}, {"distance_Å": 1.8, "all_electrons_eV": -1.772, "VASP_eV": {"P and Br at 400 eV": -1.849, "P_h and Br_GW at 900 eV": -1.817}}, {"distance_Å": 2.0, "all_electrons_eV": -3.407, "VASP_eV": {"P and Br at 400 eV": -3.442, "P_h and Br_GW at 900 eV": -3.441}}]}, "run_times": ["a free atom's levels in PySCF, in r²SCAN and then Hartree–Fock, to choose its frozen core, 2 runs (1 atoms): 3 to 5 s each on 16 vCPUs (AMD EPYC).", "all-electron runs of a free atom in PySCF: a search of its configurations in r²SCAN, and then LDA, PBE0, ωB97M-V, Hartree–Fock, MP2 and CCSD(T), 2 runs (1 atoms): 6 to 13 s each on 16 vCPUs (AMD EPYC).", "all-electron runs of the pair at each distance in PySCF: a search of its configurations in r²SCAN, and then LDA, PBE0, ωB97M-V, Hartree–Fock, MP2 and CCSD(T) (2 atoms): 985 s on 32 vCPUs (AMD EPYC).", "a search of the pair's configurations, in all-electron Hartree–Fock in PySCF (2 atoms): 186 s on 16 vCPUs (AMD EPYC).", "all-electron r²SCAN single points without spin in PySCF, of the pair and its atoms (2 atoms): 60 s on 16 vCPUs (Intel Xeon)."]}